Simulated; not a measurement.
{"formula": "MnS2", "space_group": "Pa-3", "property": "phonon spectrum", "method": {"name": "harmonic phonons by finite displacements in r²SCAN", "program": "The DFT code for the forces and phonopy 4.13 for the interpolation, with our own scripts for the force constants and sums", "known_error": "In our tests of r²SCAN on magnetic insulators, mostly with a U, the highest optical frequency at Γ, without any longitudinal shift, was typically 1% from the measured one and at worst 35% (17 crystals), and the entropy, which lacks the spins' part, up to 22% too low (4)."}, "notes": ["The force constants are from frozen waves at 8 distinct wavevectors, on a superlattice that is at least 12 Å across.", "Its magnetic state has less symmetry than its space group, as has any distortion that comes with it, which can split modes, and where it makes two kinds of one named point, the softer is listed.", "The LO–TO splitting is from Born charges and ε∞ found by perturbation theory with PBEsol+U, on the crystal as relaxed in PBEsol+U, with a U of 3.9 eV on Mn, so the longitudinal modes and the highest frequency are less sure than the rest.", "The sums over the modes are given whether or not the crystal survives to each temperature, and leave out anharmonicity, thermal expansion and the spins' part.", "An instability between the calculated wavevectors could be missed, as could a weak one to a uniform strain.", "The Debye temperature is that of a Debye spectrum with the same mean frequency, and can lie far from the usual one, which rests on the sound waves.", "The dispersion's lines are in the reciprocal axes of the conventional cell, and run from Γ up to the wave that doubles the primitive cell. A point with * is interpolated, which is least sure for the lowest branches, and can make a real mode imaginary. At ζ = 0 the longitudinal modes have their shift for that direction. The moments make some equivalent directions unlike. Each line is only one of those, and its indices don't say which.", "The remaining notes are on the crystal's structure and ground state.", "A real form can lie above another if it is made at high pressure or temperature. DFT can also misrank two forms, as r²SCAN puts rutile above anatase, and hcp Co above bcc.", "r²SCAN can choose the wrong magnetic order, or give one to a crystal that really has none."], "caution": "The crystal's structure or ground state is in some doubt; see the notes after the results.", "values": {"has_imaginary_modes": false, "highest_frequency_cm-1": 478, "optical_frequencies_at_gamma_cm-1": [90, 93, 94, 94, 97, 117, 130, 132, 134, 183, 184, 185, 193, 210, 211, 214, 217, 224, 225, 225, 233, 239, 243, 245, 245, 250, 254, 256, 259, 476, 477, 477, 478], "frequencies_at_zone_boundary_cm-1": {"X": [70, 72, 75, 76, 118, 119, 119, 121, 126, 130, 133, 135, 171, 172, 174, 176, 201, 205, 211, 214, 226, 227, 230, 235, 239, 242, 247, 248, 254, 257, 258, 262, 476, 476, 477, 478], "M": [96, 96, 97, 97, 105, 105, 107, 107, 153, 153, 155, 155, 159, 159, 165, 165, 198, 198, 200, 200, 221, 221, 227, 227, 250, 250, 251, 251, 258, 258, 263, 263, 476, 476, 477, 477], "R": [97, 97, 97, 97, 103, 103, 103, 103, 153, 153, 153, 153, 169, 169, 169, 169, 193, 193, 193, 193, 230, 230, 230, 230, 248, 248, 248, 248, 263, 263, 263, 263, 476, 476, 476, 476]}, "dispersion_cm-1": {"(ζ, 0, 0)": {"ζ = 0": [0, 0, 0, 90, 93, 94, 94, 97, 117, 130, 132, 134, 183, 185, 193, 198, 210, 214, 217, 224, 225, 225, 231, 233, 239, 243, 245, 250, 254, 256, 259, 263, 476, 477, 477, 478], "ζ = 1/4*": [41, 43, 78, 88, 91, 101, 102, 110, 117, 130, 132, 138, 178, 183, 188, 190, 202, 211, 214, 221, 222, 229, 229, 237, 238, 239, 244, 248, 255, 259, 262, 263, 476, 476, 477, 478], "ζ = 1/2": [72, 72, 75, 75, 117, 117, 118, 118, 129, 129, 137, 137, 172, 172, 174, 174, 205, 205, 212, 212, 225, 225, 232, 232, 242, 242, 245, 245, 259, 259, 262, 262, 476, 476, 477, 477]}, "(ζ, ζ, 0)": {"ζ = 0": [0, 0, 0, 90, 93, 94, 94, 97, 117, 131, 132, 134, 183, 185, 193, 198, 210, 212, 217, 224, 225, 225, 231, 233, 241, 243, 245, 249, 254, 256, 259, 263, 476, 477, 477, 478], "ζ = 1/4*": [58, 65, 91, 94, 98, 102, 107, 111, 126, 129, 140, 140, 166, 177, 183, 185, 202, 205, 213, 217, 219, 225, 226, 236, 243, 243, 247, 253, 256, 258, 260, 264, 476, 476, 476, 477], "ζ = 1/2": [96, 96, 96, 96, 107, 107, 107, 107, 155, 155, 155, 155, 163, 163, 163, 163, 200, 200, 200, 200, 221, 221, 221, 221, 252, 252, 252, 252, 262, 262, 262, 262, 476, 476, 476, 476]}, "(ζ, ζ, ζ)": {"ζ = 0": [0, 0, 0, 90, 93, 94, 94, 97, 117, 130, 132, 134, 183, 184, 193, 198, 210, 213, 217, 224, 225, 225, 231, 233, 241, 243, 245, 249, 254, 256, 259, 262, 476, 477, 477, 478], "ζ = 1/4*": [70, 72, 90, 92, 99, 106, 115, 117, 127, 141, 142, 148, 166, 167, 176, 189, 191, 192, 208, 209, 225, 227, 228, 241, 243, 248, 249, 251, 253, 258, 260, 263, 476, 476, 476, 477], "ζ = 1/2": [97, 97, 97, 97, 103, 103, 103, 103, 153, 153, 153, 153, 169, 169, 169, 169, 193, 193, 193, 193, 230, 230, 230, 230, 248, 248, 248, 248, 263, 263, 263, 263, 476, 476, 476, 476]}}, "density_of_states": {"bin_width_cm-1": 25, "percent_of_modes": [0, 1, 2, 10, 10, 7, 11, 8, 10, 16, 14, 0, 0, 0, 0, 0, 0, 0, 0, 11]}, "mean_frequency_cm-1": 213, "mean_frequency_by_element_cm-1": {"Mn": 142, "S": 248}, "debye_temperature_of_the_mean_frequency_K": 409, "widest_gap_cm-1": 211, "branch_groups": [{"branches": 32, "range_cm-1": [0, 265], "kinetic_energy_percent": {"S": 63, "Mn": 37}}, {"branches": 4, "range_cm-1": [476, 478], "kinetic_energy_percent": {"S": 100}}], "zero_point_energy_meV_per_atom": 39.6, "vibrational_free_energy_meV_per_atom": {"50 K": 39, "100 K": 37, "200 K": 22, "298 K": -3, "600 K": -121, "1000 K": -337}, "vibrational_entropy_J_per_K_mol_atoms": {"50 K": 2.1, "100 K": 8.3, "200 K": 20.1, "298 K": 28.7, "600 K": 45.1, "1000 K": 57.7}, "isochoric_heat_capacity_J_per_K_mol_atoms": {"50 K": 5.1, "100 K": 13.2, "200 K": 20.2, "298 K": 22.5, "600 K": 24.3, "1000 K": 24.7}, "isochoric_specific_heat_at_298_K_J_per_g_K": 0.567, "mean_on_site_force_constant_N_per_m": {"Mn": 75, "S": 141}, "rms_displacement_along_one_axis_at_298_K_Å": {"Mn": 0.102, "S": 0.089}, "rms_displacement_along_one_axis_at_0_K_Å": {"Mn": 0.05, "S": 0.051}}, "measured": ["Measured: heat capacity 70.1 J/(mol K), or 23.4 J/(K·mol of atoms) (298 K).", "Measured: heat capacity 70.08 J/(mol K), or 23.36 J/(K·mol of atoms) (hauerite, 298 K).", "Measured: heat capacity 70.1 J/(mol K) (298 K).", "Measured: highest zone-centre phonon 480 cm⁻¹ (pyrite, powder, Raman scattering in diamond anvil cell).", "Measured: standard entropy 99.9 J/(mol K) (298.15 K, evaluated compilation).", "Measured: standard entropy 99.9 J/(mol K), or 33.3 J/(K·mol of atoms) (hauserite, 298.15 K)."], "structure": {"cell": {"a": 6.056}, "sites": [["Mn", "4a", 0, 0, 0], ["S", "8c", 0.4004, 0.4004, 0.4004]], "relaxed_in": "r²SCAN", "starting_structure": "a measured one from the Crystallography Open Database"}, "ground_state": {"method": "r²SCAN", "program": "dft", "energy_above_hull_meV_per_atom": 64, "magnetic_order": "antiferromagnetic"}, "notes_on_the_results": {"notes": ["The optical frequencies at Γ are without the shift of the longitudinal modes, which takes none above the highest.", "The zone's boundary is listed only where a wave doubles the cell. The softest mode there has 61% of its kinetic energy on Mn and 39% on S, and moves the atoms mostly across the wavevector. Mn moves furthest.", "The forces are those of its calculated antiferromagnetic order at 0 K.", "The remaining notes are on the crystal's structure and ground state.", "The crystal lies 64 meV per atom above another structure of this formula, one built by analogy with a form of VS₂, in space group P-3m1.", "In its magnetic order, a distortion shifts atoms by up to 0.02 Å, which is averaged out in the structure that is given.", "Without a U, the gap in r²SCAN of a compound with moments on an open d shell can be several times too narrow."]}, "run_times": {"this_property": ["r²SCAN single point, 82 runs (spin-polarised): from 21 s (24 atoms, 64 k-points) to 85 s (48 atoms, 32 k-points) on 16 vCPUs (AMD EPYC), summing to 69 min.", "PBEsol+U single point (24 atoms, 24 k-points, spin-polarised): 22 s on 4 vCPUs (AMD EPYC).", "PBEsol+U single point (24 atoms, 100 k-points, spin-polarised): 25 s on 16 vCPUs (AMD EPYC).", "PBEsol+U relaxation (24 atoms, 24 k-points, spin-polarised, 5 steps): 25 s on 16 vCPUs (AMD EPYC).", "PBEsol+U single point with band energies, 3 runs (24 atoms, 100 k-points, spin-polarised): from 27 s (bands at 26 k-points) to 44 s (bands at 45 k-points) on 16 vCPUs (AMD EPYC), summing to 1.9 min.", "PBEsol+U DFPT permittivity and Born charges with their ground state (24 atoms, 48 k-points, 256-point k-mesh for the field's response in a reduced basis, spin-polarised): 8.7 min on 16 vCPUs (AMD EPYC).", "phonopy, phonon spectrum and thermal properties from given force constants (12 atoms): 4 s on 4 vCPUs (Intel Xeon).", "phonopy, phonon density of states from given force constants (12 atoms): 2 s on 4 vCPUs (Intel Xeon).", "phonopy, phonon dispersion from given force constants (12 atoms): 1 s on 4 vCPUs (Intel Xeon).", "Together these used 21 vCPU-hours."]}}